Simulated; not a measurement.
{"formula": "Mn3Sb4(N2H4)2(OH)2S8", "space_group": "P-1", "property": "a calculation that gave no result", "of": {"calculation": "the peeling of one layer"}, "method": {"name": "the peeling of one layer, for the crystal as relaxed in r²SCAN+rVV10", "program": "The DFT code for the ground state"}, "notes": ["Those differ slightly, which adds to the error of any difference between the runs, and can by itself fail a check.", "The remaining notes are on the crystal's structure and ground state.", "Without a U, the gap in r²SCAN+rVV10 of a compound with moments on an open d shell can be several times too narrow.", "r²SCAN+rVV10 can choose the wrong magnetic order, or give one to a crystal that really has none."], "structure": {"cell": {"a": 6.058, "b": 6.287, "c": 12.287, "alpha": 80.98, "beta": 90.21, "gamma": 82.8}, "sites": [["Mn", "1a", 0, 0, 0], ["Mn", "2i", 0.0584, 0.4711, 0.1297], ["Sb", "2i", 0.1604, 0.2267, 0.4603], ["Sb", "2i", 0.3616, 0.7349, 0.3012], ["O", "2i", 0.1343, 0.2992, 0.9957], ["N", "2i", 0.1995, 0.9309, 0.8525], ["N", "2i", 0.2423, 0.7044, 0.8408], ["H", "2i", 0.1139, 0.0085, 0.7827], ["H", "2i", 0.3142, 0.6947, 0.7661], ["H", "2i", 0.2916, 0.2787, 0.9777], ["H", "2i", 0.3476, 0.9939, 0.8523], ["H", "2i", 0.3606, 0.6325, 0.899], ["S", "2i", 0.0094, 0.3798, 0.6865], ["S", "2i", 0.2325, 0.8236, 0.5526], ["S", "2i", 0.2702, 0.1354, 0.2717], ["S", "2i", 0.3565, 0.7327, 0.1016]], "relaxed_in": "r²SCAN+rVV10", "starting_structure": "a calculated one from the Materials Cloud three-dimensional crystals database, as copied in the data set Massive Atomic Diversity"}, "ground_state": {"method": "r²SCAN+rVV10", "program": "dft", "energy_above_hull_meV_per_atom": 72, "magnetic_order": "antiferromagnetic"}, "notes_on_the_results": {"notes": ["One of the crystal's layers was to be taken out into vacuum, but its magnetic electrons settled in another state than they have in the crystal, so the two energies can't be compared."]}, "run_times": {"this_calculation": ["r²SCAN+rVV10 single point, 2 runs (62 atoms, spin-polarised): 35 s (20 k-points) and 43 s (4 k-points, cell with vacuum) on 16 vCPUs (AMD EPYC).", "r²SCAN+rVV10 single point (62 atoms, 4 k-points, spin-polarised, cell with vacuum): 6.4 min on 16 vCPUs (AMD EPYC).", "Together these used 2.0 vCPU-hours."]}}